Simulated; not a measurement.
{"title": "Electromigration barriers: the Zr vacancy on Al3Zr(112)", "crystal": {"formula": "Al3Zr", "structure": "D023", "space group": "I4/mmm (139)", "r²SCAN conventional cell's edges in Å, and its angles": [4.002, 4.002, 17.224, 90.0, 90.0, 90.0]}, "face": "An ideal cut, bare and relaxed, with no search for a reconstruction or segregation. It has Al outermost. Of this plane's 4 ideal cuts it's the lowest in r²SCAN, at the exact composition. Of the 5 densest lattice planes that were compared, this has the lowest r²SCAN surface energy, as the mean of a cut's two sides. Those cuts are all between whole layers. A face with only part of its top layer wasn't among them, and can be lower.", "method": "Plane-wave PAW DFT, in a periodic slab of 60 atoms, 9.2 Å thick, with its lowest layers held, about 15 Å of vacuum and a dipole correction, at the perfect crystal's lattice at 0 K, with no spin–orbit coupling or zero-point energy. The learned potential PET-MAD proposed the starting structures, and gives none of the values. Structures and vibrations are r²SCAN's, without spin, with 0.25 eV of Gaussian smearing and k-points about 0.20 Å⁻¹ apart. Energies are single points on an interpolated mesh that is twice as fine, extrapolated from 0.15 eV of smearing to none, each with a search for lower electronic and magnetic states at 0.29 Å⁻¹. PBEsol and RPBE take those structures, scaled to their own volumes of the crystal. The smooth cutoff's middle is 360 eV in r²SCAN and 360 eV in the others.", "lab_check": "This method missed its lab check. The main method differed from 11 measured barriers of a metal's own adatom, on faces of Al, Cu, Ir, Rh and W, by 22% on average (9 too high), and gave no value for 1 more. Our limit for passing is 20%. Vacancies, formation energies and compounds' faces are unchecked.", "our_tests": "In r²SCAN, on pure metals, larger slabs moved 47 defects' easiest barriers on average by 5% of their mean size (0.29 eV at most, and 8 by over 10%), their formation energies by 10% (0.22 eV, and 22), and 39 activation energies by 4% (0.28 eV, and 7). Denser k-points moved barriers and activation energies by under 1% on average, and δD's prefactor by up to twofold. Compounds' faces weren't tested so. A search can miss a lower form or route. ", "about": "As this defect travels it carries 1 Zr atom the other way. A migration barrier is the highest saddle of the lowest route found on which the defect advances without end, over the lowest form that has the same atoms, which needn't lie on that route. How much it carries depends on its number too, so the activation energy adds its formation energy, with atoms taken from or given to the bulk. That is an effective energy at 300 °C, with the chemical potentials that the bulk's single defects set at the exact composition. δD is its number per area in equilibrium, with its vibrations' entropy, times its diffusion coefficient and an atom's volume, on a terrace with no steps or thermal expansion. Neither δD nor the activation energy is given where it forms for under 0.15 eV in this slab, since a face with so cheap a defect wouldn't stay as it was cut. Rates are from classical harmonic transition-state theory, with the forms in equilibrium with each other, and are poor for barriers under about 0.15 eV. All methods use r²SCAN's vibrations of all the free atoms, in which any mode under 0.9 THz counts as that, but for a saddle's unstable one. Diffusion is that of a walk on the listed hops. A hop with no prefactor of its own takes that of r²SCAN's limiting one, and a form with no vibrations of its own takes the entropy of r²SCAN's lowest. The walk's count of parallel paths can be threefold off. The temperatures stand for a working chip, an accelerated test and the hottest step in making its wiring, at zero pressure. The current's force isn't calculated here. Lengths are in Å, volumes in Å³, charges in e and moments in μB. Bader charges are rough, and are left out where the program found their basins unstable.", "search": {"about": "The potential tried hops of near atoms of either element into an empty site, and of two in a chain where one alone fell back. The defect had to stay within about 5 Å across, with at most three further misplaced atoms or empty sites, and no deeper than 1.6 Å. It sought no saddle over 7 eV. r²SCAN screened the likely hops by single points, and refined the lowest routes by climbing-image elastic bands.", "on the potential": {"forms": 8, "elastic bands": 46}, "in r²SCAN": {"single points": 5, "relaxations": 2, "elastic bands": 0}}, "supercell": [[5.6591, -9.0651, 0.0], [5.6591, 9.0651, 0.0], [0.0, 0.0, 24.0]], "top layers of the clean face, in r²SCAN": {"Al": {"mean Bader charge": -0.24}, "Zr": {"mean Bader charge": 0.92}}, "forms, with energies over each method's lowest": [{"form": 1, "energy, eV": {"r²SCAN": 0.0, "PBEsol": 0.0, "RPBE": 0.0}, "in r²SCAN": {"parts": [{"part": "Zr vacancy", "site's depth under the top": 0.5, "neighbours": {"Al": "1 at 2.61, 2 at 2.77, 2 at 2.79, 2 at 2.92, 2 at 2.98"}, "neighbours in the perfect cell": {"Al": "1 at 2.77, 4 at 2.84, 2 at 2.86, 2 at 2.95"}, "neighbours' mean Bader charges": {"Al": -0.2}}], "structure": {"elements, in order": "Al18Zr6Al28Zr7", "positions": [[4.2444, 3.0913, 6.5], [7.0739, -5.9738, 6.5], [5.6591, -8.4691, 7.1694], [9.9035, -1.8829, 7.8441], [7.0739, -1.8829, 7.8441], [5.6591, -4.3618, 8.5188], [1.4148, 2.208, 9.1882], [4.2444, 2.208, 9.1882], [8.4887, -0.2872, 9.8576], [4.2444, -5.9738, 6.5], [7.0739, 3.0913, 6.5], [5.6591, 0.596, 7.1694], [4.2444, -1.8829, 7.8441], [1.4148, -1.8829, 7.8441], [5.6591, 4.7033, 8.5188], [7.0739, 2.208, 9.1882], [9.9035, 2.208, 9.1882], [2.8296, -0.2872, 9.8576], [2.8296, 0.7068, 7.2058], [8.4887, -4.4726, 8.4824], [5.6591, -0.1764, 9.894], [8.4887, 0.7068, 7.2058], [2.8296, -4.4726, 8.4824], [5.6591, 8.8887, 9.894], [7.0753, -2.7455, 10.5032], [4.2299, 6.3007, 10.504], [2.8333, 3.8242, 11.2142], [4.2587, 1.284, 11.9367], [1.4034, 1.2984, 11.937], [5.659, -1.2058, 12.6871], [4.2622, 5.4366, 13.1297], [7.0927, -3.6314, 13.1231], [5.6593, -6.3154, 14.1528], [1.4389, 0.3889, 14.7821], [4.2902, 0.3607, 14.6256], [8.4207, -2.2532, 15.1708], [7.035, -4.5282, 15.7118], [4.2269, 4.5557, 15.6666], [7.0884, 6.3007, 10.504], [4.2431, -2.7457, 10.5034], [8.4849, 3.8242, 11.2142], [9.9149, 1.2984, 11.9368], [7.0597, 1.2843, 11.9363], [5.6591, 7.9076, 12.5464], [4.2253, -3.6314, 13.1234], [7.0558, 5.4366, 13.1297], [5.6593, 2.6907, 14.1447], [7.028, 0.3607, 14.6252], [9.8796, 0.3891, 14.782], [2.8978, -2.2519, 15.1709], [7.0923, 4.5563, 15.6663], [4.2829, -4.5287, 15.7118], [5.6592, -5.3843, 11.1866], [8.4965, -1.0568, 12.5561], [2.8259, 2.7872, 13.8615], [5.659, 3.6643, 11.1774], [2.8216, -1.0571, 12.5557], [8.4926, 2.787, 13.8614], [5.6592, 7.0181, 15.179]]}}}], "hops, with energies likewise": [], "directions": {"along [-110]": "The search found no route that advances without end.", "across [-110]": "The search found no route that advances without end."}, "for reference, copper's vacancy on (111), calculated alike": {"migration barrier, eV": {"r²SCAN": 0.74, "PBEsol": 0.75, "RPBE": 0.63}, "activation energy, with its formation, eV": {"r²SCAN": 1.61, "PBEsol": 1.68, "RPBE": 1.35}}, "run_times": ["r²SCAN relaxation of the crystal, and its stresses in each functional, in the DFT code (8 atoms): 140 s on 16 vCPUs (AMD EPYC).", "r²SCAN relaxation of the clean face in the DFT code (30 atoms): 17 s on 16 vCPUs (AMD EPYC).", "r²SCAN relaxation (60 atoms): 24 s on 16 vCPUs (AMD EPYC).", "r²SCAN single point, with a search for lower electronic states, in the DFT code (60 atoms): 228 s on 16 vCPUs (AMD EPYC).", "PBEsol single point, with a search for lower electronic states, in the DFT code (60 atoms): 97 s on 16 vCPUs (AMD EPYC).", "RPBE single point, with a search for lower electronic states, in the DFT code (60 atoms): 96 s on 16 vCPUs (AMD EPYC).", "r²SCAN vibrations in the DFT code, 2 runs (59 to 60 atoms): 53 to 64 s each on one H200.", "search for forms and paths on a learned potential (59 atoms): 297 s on 16 vCPUs (Intel Xeon).", "r²SCAN single points on proposed structures in the DFT code (59 atoms): 83 s on 16 vCPUs (AMD EPYC).", "r²SCAN relaxation, 2 runs (59 atoms): 13 to 14 s each on one H200.", "r²SCAN single point, with a search for lower electronic states, in the DFT code (59 atoms): 27 s on one H200.", "PBEsol single point, with a search for lower electronic states, in the DFT code (59 atoms): 11 s on one H200.", "RPBE single point, with a search for lower electronic states, in the DFT code (59 atoms): 17 s on one H200."]}